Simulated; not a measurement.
{"formula": "Ba3CoSb2O9", "space_group": "P-3m1", "property": "lattice thermal conductivity", "of": {"temperature_K": 600}, "method": {"name": "the phonons' Boltzmann equation with three-phonon, four-phonon and isotope scattering but none by spins, and wave-like tunnelling between branches, on forces from r²SCAN+U", "program": "The DFT code, phono3py 4.13 and FourPhonon 1.3, with our own scripts for the force constants", "known_error": "In our test of r²SCAN near 300 K on 7 crystals with such strongly damped phonons, it was typically a factor of 1.4 from the measured value, and mostly too low. None of those was a metal or a magnet, or held hydrogen."}, "notes": ["The crystal is taken as perfectly ordered, and any mixing of its elements on one kind of site, as in a solid solution, would usually lower the conductivity, and greatly if their masses differ widely.", "The conductivity is a mean over directions, for the perfect lattice as it is at 0 K, whether or not that survives to this temperature.", "The strongest bonds set the cubic forces' share, which says little of a loosely held atom.", "The carriers' medians are weighted by the heat that each mode carries, and that of the free path needn't be the product of the other two. These medians follow whichever modes still carry the heat, so more scattering can raise them.", "Branches are counted from the lowest at each wavevector.", "The phonons' mesh has 567 wavevectors, and a listed mode's share of the heat is that of all its equivalent wavevectors together. The modes nearest Γ also stand for the longer waves that the mesh misses, so their shares, and those of the lowest frequencies, depend on the mesh.", "Tunnelling between branches is in the conductivity, and is left out of the shares of the heat and of the medians.", "An element's sites are numbered in the order in which the structure lists them.", "The heat capacity and the diffusivity too are the vibrations' alone.", "Wavevectors q are in the reciprocal axes of the conventional cell.", "The values leave out spin–orbit coupling.", "The remaining notes are on the crystal's structure and ground state.", "In our tests on oxides, the gap in r²SCAN with a U missed measured ones by 0.5 eV on average, and was about as often too wide as too narrow.", "r²SCAN+U can choose the wrong magnetic order, or give one to a crystal that really has none."], "caution": "Some of these results are doubtful; see the notes after them.", "values": {"conductivity_W_per_m_K": 2.5, "conductivity_by_axis_W_per_m_K": {"a": 2.6, "b": 2.6, "c": 2.3}, "isotopically_pure_conductivity_W_per_m_K": 2.5, "conductivity_in_100_nm_grains_W_per_m_K": 2.1, "conductivity_by_axis_within_one_100_nm_grain_W_per_m_K": {"a": 2.2, "b": 2.2, "c": 1.9}, "frequency_below_which_heat_is_carried_in_100_nm_grains_cm-1": {"50%": 74, "90%": 309}, "percent_of_heat_by_the_lowest_three_branches_in_100_nm_grains": 65, "lattice_thermal_diffusivity_mm2_per_s": 0.86, "isochoric_heat_capacity_MJ_per_m3_K": 2.86, "heat_carriers": {"median_free_path_nm": 15, "median_speed_km_per_s": 3.1, "median_lifetime_ps": 4.1, "percent_of_heat_capacity_that_carries_half_the_heat": 0.58}, "frequency_below_which_heat_is_carried_cm-1": {"50%": 59, "90%": 249}, "percent_of_heat_by_frequency_cm-1": {"0 to 50": 38, "50 to 100": 36, "100 to 150": 6, "150 to 200": 8, "200 to 250": 2, "250 to 300": 1, "300 to 350": 2, "350 to 400": 3, "over 400": 3}, "percent_of_heat_by_branch": {"1": 19, "2": 24, "3": 29, "4": 1, "5": 2, "6": 1, "7 to 45": 25}, "modes_that_carry_the_most_heat": [{"branch": 3, "at": "q = (1/9, 0, 0)", "equivalent_wavevectors": 6, "frequency_cm-1": 45, "speed_km_per_s": 5.9, "lifetime_ps": 14, "percent_of_heat": 9.5}, {"branch": 3, "at": "q = (1/9, 0, 1/7)", "equivalent_wavevectors": 6, "frequency_cm-1": 59, "speed_km_per_s": 5.5, "lifetime_ps": 8.0, "percent_of_heat": 4.2}, {"branch": 3, "at": "q = (0, 0, 1/7)", "equivalent_wavevectors": 2, "frequency_cm-1": 42, "speed_km_per_s": 6.1, "lifetime_ps": 16, "percent_of_heat": 4.0}, {"branch": 2, "at": "q = (1/9, 0, 0)", "equivalent_wavevectors": 6, "frequency_cm-1": 26, "speed_km_per_s": 3.4, "lifetime_ps": 15, "percent_of_heat": 3.7}, {"branch": 3, "at": "q = (0, 1/9, 1/7)", "equivalent_wavevectors": 6, "frequency_cm-1": 56, "speed_km_per_s": 5.3, "lifetime_ps": 6.1, "percent_of_heat": 3.0}, {"branch": 1, "at": "q = (0, 1/9, 1/7)", "equivalent_wavevectors": 6, "frequency_cm-1": 36, "speed_km_per_s": 3.5, "lifetime_ps": 13, "percent_of_heat": 2.7}, {"branch": 2, "at": "q = (0, 1/9, 1/7)", "equivalent_wavevectors": 6, "frequency_cm-1": 36, "speed_km_per_s": 3.4, "lifetime_ps": 13, "percent_of_heat": 2.6}, {"branch": 2, "at": "q = (1/9, 0, 1/7)", "equivalent_wavevectors": 6, "frequency_cm-1": 35, "speed_km_per_s": 3.6, "lifetime_ps": 12, "percent_of_heat": 2.5}], "heat_capacity_weighted_anharmonic_linewidth_percent_of_frequency": 5.4, "cubic_forces_at_classical_thermal_displacements_percent_of_harmonic": 22, "four_phonon_percent_of_heat_carrying_phonons_scattering": 12, "tunnelling_percent_of_conductivity": 23}, "structure": {"cell": {"a": 5.777, "c": 7.121}, "sites": [["Ba", "1a", 0, 0, 0], ["Ba", "2d", "1/3", "2/3", 0.3447], ["Co", "1b", 0, 0, 0.5], ["Sb", "2d", "1/3", "2/3", 0.8283], ["O", "3e", 0.5, 0, 0], ["O", "6i", 0.1708, 0.8292, 0.6779]], "relaxed_in": "r²SCAN+U (U = 2.3 eV on Co)", "starting_structure": "a calculated one from the Alexandria database"}, "ground_state": {"method": "r²SCAN+U", "program": "dft", "energy_above_hull_meV_per_atom": 0, "magnetic_order": "antiferromagnetic"}, "notes_on_the_results": {"notes": ["The force constants were fitted to the forces in 44 randomly displaced supercells, without the long-range forces of Born charges, which couldn't be calculated.", "The forces are those of the antiferromagnetic state that was calculated, at 0 K. Its spins or orbitals then have less symmetry than the crystal, so the fit averages the force constants over their domains, and misses the harmonic forces by 2.3%. Heat that the spins carry is left out, and so is their scattering of phonons. That scattering would lower the lattice's part, above all where the spins are disordered. In our test at 300 K, MnF₂, MnO and MnTe, and NiO and Fe₂O₃ with a U, came out at 0.7 to 1.4 times their measured conductivities, but Cr₂O₃ at 3.4 times.", "The conductivity would be 13% higher without four-phonon scattering, and unchanged in the relaxation-time approximation.", "Our own correction for the longest sound waves, which phono3py's mesh samples poorly, gives 12% of the conductivity.", "The grains' walls are taken to scatter every phonon. The conductivity in grains includes 0.56 W/(m K) of tunnelling, which was calculated again with the walls' scattering added to the modes' widths. The values by axis within one grain include tunnelling.", "Tunnelling isn't calculated again for the mean values without four-phonon scattering and with one isotope of each element, but is held at 0.55 W/(m K).", "By the fitted force constants, the lowest optical mode at Γ is 105 cm⁻¹, moving the atoms mostly perpendicular to c, with 91% of its kinetic energy on Ba (91% on Ba2); and the lowest mode of the waves that double the cell, at A, is 60 cm⁻¹, moving the atoms mostly perpendicular to c, with 52% of its kinetic energy on Ba (31% on Ba1 and 20% on Ba2), 32% on Sb and 16% on O. A mode can be low because its atoms are heavy, so these shares needn't show which atom is held most loosely.", "At 600 K its phonons are strongly damped. Heat then also shifts their frequencies, which is left out, and can change the value by a third or more.", "A separate calculation of its harmonic spectrum, by frozen waves, found no imaginary mode at its own wavevectors."]}, "run_times": {"this_property": ["Drawing of randomly displaced supercells: 3 s on 4 vCPUs (AMD EPYC).", "r²SCAN+U single point, 48 runs (spin-polarised): from 53 s (90 atoms, 4 k-points) to 14 min (120 atoms, 4 k-points) on 16 vCPUs, summing to 3.0 h.", "PBEsol+U single point, 2 runs (30 atoms, 24 k-points, spin-polarised): 18 to 43 s each on 4 vCPUs (Intel Xeon).", "PBEsol+U single point, 2 runs (30 atoms, spin-polarised): 24 s (128 k-points) and 42 s (108 k-points) on 16 vCPUs.", "PBEsol+U search for the lowest filling of the orbitals (30 atoms, 9 k-points, spin-polarised, light settings): 84 s on 4 vCPUs (Intel Xeon).", "PBEsol+U relaxation (30 atoms, 45 k-points, spin-polarised, 6 steps): 35 s on 16 vCPUs (Intel Xeon).", "PBEsol+U single point with band energies, 2 runs (30 atoms, 108 k-points, spin-polarised): 34 s (bands at 103 k-points) and 37 s (bands at 12 k-points) on 16 vCPUs.", "phono3py and FourPhonon, phonon Boltzmann transport with three-phonon scattering and randomly sampled four-phonon processes, after a fit of force constants to given forces (15 atoms, 567 three-phonon q-points): 3.8 min on 16 vCPUs (AMD EPYC).", "Together these used 50 vCPU-hours."]}}